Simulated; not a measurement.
{"formula": "BaSrNbO4", "space_group": "I4mm", "property": "orbital make-up of the electronic states", "method": {"name": "r²SCAN, with Löwdin's projections of the states", "program": "our DFT code", "known_error": "In our tests on 61 crystals, our DFT code and VASP agreed within 0.05 eV on a centre and 1 point on a share nine times in ten, but another choice of orbitals often changes a share by 10 to 60% of itself, and typically moves a centre by 0.1 eV, or by 0.3 for an early metal's d and 0.7 for a metal's p."}, "notes": ["Our DFT code projects the states on free atoms' orbitals, made orthogonal by Löwdin's method, and our own script averages over energy, so counts and shares are approximate.", "A shell's centre is the mean energy of the middle 80% of its filled states, over all its element's atoms, and its marks are the means around their 10% and 90% points. Its count includes its share of the bonds, so a formally empty shell has one too.", "What a shell has below the lowest energy that is counted, as in the 2s bands of N, O and F, is left out, so its count can be short.", "Energies are from the Fermi level, and states are counted down to −12 eV, or −17 for Ba 5p. A shell may have gaps between its marks, so its centre is a mean and needn't be a level. Weight in a distant band can pull a mark far out, and the centre too.", "Densities of states are of both spins, and are converged to about 5%, except beside narrow peaks and in dips. Those at the Fermi level are averaged over about 0.1 eV, so beside a steep edge they take in its tail.", "The rest of the states lies in shells that aren't named, such as most elements' outer s, or in no orbital, as between the atoms. Most metals' empty p shells aren't projected on, so their neighbours' counts and shares take in part of that weight.", "The empty d shells of Ba and Sr are projected on for the shares, and not for the counts.", "The d shells of Ba and Sr are wide enough to take in part of the neighbours' states, so their weight at the Fermi level can be too high.", "These states are calculated without spin–orbit coupling, which would split Ba 5p.", "The remaining notes are on the crystal's structure and ground state.", "Without a U, r²SCAN can turn an insulating oxide or halide with moments into a metal.", "r²SCAN can give a metal moments that are too large, or that the real one lacks, and can choose the wrong order."], "values": {"filled_shells": {"Ba 5p": {"electrons_per_atom": 5.8, "centre_eV": -13.94, "lower_mark_eV": -14.2, "upper_mark_eV": -12.6}, "Nb 4d": {"electrons_per_atom": 2.9, "centre_eV": -5.26, "lower_mark_eV": -8.0, "upper_mark_eV": -0.2}, "O 2p": {"electrons_per_atom": 5.1, "centre_eV": -5.36, "lower_mark_eV": -7.3, "upper_mark_eV": -4.1}}, "states_at_the_fermi_level_per_eV_per_atom": 0.25, "mean_states_per_eV_per_atom_in_ranges_from_the_fermi_level": {"−1.5 to 0 eV": 0.095, "−0.3 to 0 eV": 0.29, "0 to 0.3 eV": 0.21, "0 to 1.5 eV": 0.37}, "shares_at_the_fermi_level_percent": {"Nb 4d": 72, "O 2p": 16, "Ba 5d": 5, "Sr 4d": 4, "the rest": 3}, "states_at_the_fermi_level_per_eV_per_atom_of_its_element": {"Ba 5d": 0.081, "Sr 4d": 0.07, "Nb 4d": 1.25, "O 2p": 0.07}}, "structure": {"cell": {"a": 4.047, "c": 13.132}, "sites": [["Ba", "2a", 0, 0, 0], ["Sr", "2a", 0, 0, 0.2937], ["Nb", "2a", 0, 0, 0.6503], ["O", "2a", 0, 0, 0.4882], ["O", "2a", 0, 0, 0.8067], ["O", "4b", 0, 0.5, 0.153]], "relaxed_in": "r²SCAN", "starting_structure": "a calculated one from the Alexandria database"}, "ground_state": {"method": "r²SCAN", "program": "our DFT code", "energy_above_hull_meV_per_atom": 56, "magnetic_order": "antiferromagnetic"}, "notes_on_the_results": {"notes": ["Within 1.5 eV of the Fermi level the density of states, per eV and atom and averaged over about 0.1 eV, is highest (0.51) at +1.15 eV. Unaveraged, it is under 0.002, as in a gap or a very light band, from about −3.69 to −1.49 eV."]}, "run_times": {"this_property": ["Our DFT code, r²SCAN single point with density of states, 2 runs (14 atoms, 243 k-points, 1,280-point k-mesh for the density of states, spin-polarised): 47 to 50 s each on 16 vCPUs (Intel Xeon).", "Of these, the runs added for the analysis of the shells (methods run: r²SCAN) used 13 vCPU-minutes.", "Of these, the runs added for the analysis of the Fermi level (methods run: r²SCAN) used 13 vCPU-minutes.", "A calculation may also rest on runs that weren't added for it."]}}